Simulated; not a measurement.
{"formula": "Nb6RuPd", "space_group": "Pm-3", "property": "electric field gradients and quadrupole couplings", "method": {"name": "r²SCAN", "program": "dft", "known_error": "In our tests on 74 crystals, 83 quadrupole couplings of various elements lay typically 10% from the measured ones, and within 25% four times in five, though small ones can be far off."}, "notes": ["The gradients are for atoms at rest. Vzz is the tensor's principal value of largest size. A coupling is the size of eQVzz/h, for the isotope's tabulated quadrupole moment Q (Stone, IAEA, INDC(NDS)-0833, 2021)."], "values": {"sites": {"Nb": {"Vzz_1e21_V_per_m2": 10.6, "asymmetry": 0.43, "Vzz_axis": "along ⟨100⟩ (towards a neighbouring Nb)", "isotope": "93Nb", "quadrupole_coupling_size_MHz": 82.4, "highest_NQR_line_MHz": 13.5}, "Ru": {"Vzz_1e21_V_per_m2": 0.0}, "Pd": {"Vzz_1e21_V_per_m2": 0.0}}}, "structure": {"cell": {"a": 5.159}, "sites": [["Nb", "6f", 0.2471, 0, 0.5], ["Ru", "1a", 0, 0, 0], ["Pd", "1b", 0.5, 0.5, 0.5]], "relaxed_in": "r²SCAN", "starting_structure": "a calculated one, made by putting other elements into a structure from the Materials Project or the Crystallography Open Database and relaxing it with the learned potential PET-OMat"}, "ground_state": {"method": "r²SCAN", "program": "dft", "energy_above_hull_meV_per_atom": 15, "magnetic_order": "none"}, "notes_on_the_results": {"notes": ["By Löwdin's projections, Nb's d orbitals hold 4.29 electrons, and dxy + dx²−y² − (dxz + dyz)/2 − dz² is −0.37, with z along the axis of Vzz. These counts move charge from anions to cations, so they compare only between sites with like neighbours, and to about 0.03 electron. A positive imbalance makes Vzz more positive, but uneven p orbitals, which aren't counted, often outweigh it."]}, "run_times": {"this_property": ["r²SCAN single point with electric field gradients (8 atoms, 2,662 k-points): 9 s on 16 vCPUs (AMD EPYC).", "r²SCAN single point with electric field gradients (8 atoms, 1,372 k-points): 17 s on 4 vCPUs (AMD EPYC).", "r²SCAN single point (8 atoms, 686 k-points): 16 s on 4 vCPUs (AMD EPYC).", "Together these used 4.6 vCPU-minutes."]}}